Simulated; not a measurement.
{"formula": "CaZn2In2", "space_group": "I4/mmm", "property": "orbital make-up of the electronic states", "method": {"name": "r²SCAN, with Löwdin's projections of the states", "program": "our DFT code", "known_error": "In our tests on 61 crystals, our DFT code and VASP agreed within 0.05 eV on a centre and 1 point on a share nine times in ten, but another choice of orbitals often changes a share by 10 to 60% of itself, and typically moves a centre by 0.1 eV, or by 0.3 for an early metal's d and 0.7 for a metal's p."}, "notes": ["Our DFT code projects the states on free atoms' orbitals, made orthogonal by Löwdin's method, and our own script averages over energy, so counts and shares are approximate.", "A shell's centre is the mean energy of the middle 80% of its filled states, over all its element's atoms, and its marks are the means around their 10% and 90% points. Its count includes its share of the bonds, so a formally empty shell has one too.", "In our tests against measurement (in arXiv:1505.05245 and arXiv:2007.11150), r²SCAN put the d states of Zn and Cd 1.6 to 3.2 eV too high.", "Energies are from the Fermi level, and states are counted down to −17 eV. A shell may have gaps between its marks, so its centre is a mean and needn't be a level. Weight in a distant band can pull a mark far out, and the centre too.", "Densities of states are of both spins, and are converged to about 5%, except beside narrow peaks and in dips. Those at the Fermi level are averaged over about 0.1 eV, so beside a steep edge they take in its tail.", "The rest of the states lies in shells that aren't named, such as most elements' outer s, or in no orbital, as between the atoms. Most metals' empty p shells aren't projected on, so their neighbours' counts and shares take in part of that weight.", "The empty d shell of Ca is projected on for the shares, and not for the counts.", "The d shell of Ca is wide enough to take in part of the neighbours' states, so its weight at the Fermi level can be too high.", "These states are calculated without spin–orbit coupling, which would split In 5p."], "values": {"filled_shells": {"Zn 3d": {"electrons_per_atom": 10.0, "centre_eV": -7.53, "lower_mark_eV": -7.9, "upper_mark_eV": -7.2}, "In 5s": {"electrons_per_atom": 1.3, "centre_eV": -5.63, "lower_mark_eV": -9.0, "upper_mark_eV": -1.8}, "In 5p": {"electrons_per_atom": 2.8, "centre_eV": -2.97, "lower_mark_eV": -7.4, "upper_mark_eV": -0.6}}, "states_at_the_fermi_level_per_eV_per_atom": 0.36, "mean_states_per_eV_per_atom_in_ranges_from_the_fermi_level": {"−1.5 to 0 eV": 0.43, "−0.3 to 0 eV": 0.36, "0 to 0.3 eV": 0.35, "0 to 1.5 eV": 0.25}, "shares_at_the_fermi_level_percent": {"In 5p": 44, "Ca 3d": 22, "In 5s": 6, "Zn 3d": 1, "the rest": 27}, "states_at_the_fermi_level_per_eV_per_atom_of_its_element": {"Ca 3d": 0.39, "Zn 3d": 0.008, "In 5s": 0.056, "In 5p": 0.4}}, "structure": {"cell": {"a": 4.361, "c": 11.723}, "sites": [["Ca", "2a", 0, 0, 0], ["Zn", "4e", 0, 0, 0.3979], ["In", "4d", 0, 0.5, 0.25]], "relaxed_in": "r²SCAN", "starting_structure": "a calculated one from the Open Quantum Materials Database"}, "ground_state": {"method": "r²SCAN", "program": "our DFT code", "energy_above_hull_meV_per_atom": 43, "magnetic_order": "none"}, "notes_on_the_results": {"notes": ["Within 1.5 eV of the Fermi level the density of states, per eV and atom and averaged over about 0.1 eV, is highest (0.53) at −1.20 eV. Within 1.5 eV of the Fermi level it is lowest (0.17) at +0.80 eV."]}, "run_times": {"this_property": ["Our DFT code, r²SCAN single point with density of states, 2 runs (5 atoms, 9×9×9 k-mesh, 16×16×16 k-mesh for the density of states): 35 to 75 s each on 4 vCPUs (Intel Xeon).", "Of these, the runs added for the analysis of the shells (methods run: r²SCAN) used 5.0 vCPU-minutes.", "Of these, the runs added for the analysis of the Fermi level (methods run: r²SCAN) used 2.3 vCPU-minutes.", "A calculation may also rest on runs that weren't added for it."]}}